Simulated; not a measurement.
{"formula": "Ag2Mg2AsO6", "space_group": "C2/m", "property": "relaxed structure and formation energy", "method": {"name": "r²SCAN", "program": "dft", "known_error": "On oxides and halides in our tests, it missed measured formation enthalpies by 0.07 eV per atom and volumes by 1% on average. Its competing phases and elements may have used any of our builds. Put on one zero, their energies agreed within 0.13 meV per atom in nine of ten, but about one magnetic run in fifty ended in another state."}, "notes": ["The hull is built from a list of measured and predicted phases of these elements, in the same method. Most of those were relaxed by a learned potential and then loosely by DFT, which in a few left the potential's cell as it was.", "In our tests the cohesive energies of 22 transition metals missed by 0.4 eV per atom on average, and a compound carries its elements' errors in proportion.", "The states at the Fermi level are averaged over about 0.1 eV.", "A label such as O1 counts that element's sites, in the structure's order.", "The formation energy is relative to fcc Ag, hcp Mg, black As (not its usual form) and O₂ molecules.", "Our list of phases has no other structure of this formula, so none was compared.", "Without a U, r²SCAN can turn an insulating oxide or halide with moments into a metal.", "r²SCAN can give a metal moments that are too large, or that the real one lacks, and can choose the wrong order."], "caution": "Some of these results are doubtful; see the notes after them.", "structure": {"cell": {"a": 5.161, "b": 8.991, "c": 5.766, "beta": 93.48}, "sites": [["Ag", "4g", 0, 0.1577, 0], ["Mg", "4h", 0, 0.3367, 0.5], ["As", "2c", 0, 0, 0.5], ["O", "4i", 0.2788, 0, 0.3274], ["O", "8j", 0.1612, 0.1525, 0.6767]], "relaxed_in": "r²SCAN", "before_relaxation": {"source": "a calculated one from the Alexandria database", "space_group": "C2/m", "cell": {"a": 5.243, "b": 9.152, "c": 5.912, "beta": 90.59}, "sites": [["Ag", "4g", 0, 0.1569, 0], ["Mg", "4h", 0, 0.3369, 0.5], ["As", "2c", 0, 0, 0.5], ["O", "4i", 0.2894, 0, 0.3316], ["O", "8j", 0.1515, 0.1533, 0.6736]]}}, "values": {"formation_energy_eV_per_atom": -1.558, "energy_above_hull_meV_per_atom": 88, "cohesive_energy_eV_per_atom": 4.2, "band_gap_eV": 0.0, "states_at_fermi_level_per_eV_per_atom": 0.23, "unenhanced_sommerfeld_coefficient_mJ_per_K2_per_mol_of_atoms": 0.55, "density_g_per_cm3": 5.41, "volume_Å3_per_atom": 12.14, "magnetic_order": "ferromagnetic", "kind_of_order_is_decided_in_this_method": false, "net_moment_μB_per_formula_unit": 0.84, "dimensions_of_bonding": 3, "is_polar": false, "nearest_neighbours_Å": {"As–O": 1.8, "Mg–O": 2.08, "Ag–O": 2.09}, "neighbours": {"Ag": "6 O (2 at 2.09, 2 at 2.70 and 2 at 3.01 Å, the nearest two 177° apart) and 3 Ag (1 at 2.84 and 2 at 3.07 Å) [2 more O at 3.48 Å]", "Mg": "6 O (4 at 2.08 and 2 at 2.09 Å) [MgO₆ octahedron, angles 75 to 101°]", "As": "6 O (2 at 1.80 and 4 at 1.87 Å) [AsO₆ octahedron, angles 86 to 94°]", "O1": "1 As at 1.80 Å, 2 Mg at 2.08 Å and 2 Ag at 2.70 Å", "O2": "1 As at 1.87 Å, 2 Mg at 2.08 and 2.09 Å and 2 Ag at 2.09 and 3.01 Å"}, "shortest_distances_of_other_pairs_Å": {"Mg–Mg": 2.94, "Ag–As": 3.21, "Ag–Mg": 3.3}, "lowest_mixture_of_other_formulas": [{"formula": "Mg17O4(AsO6)2(AsO4)4", "space_group": "P2_1/c", "share_of_atoms": 0.37, "formation_energy_eV_per_atom": -2.463, "structure_is_from": "the Materials Project"}, {"formula": "AgMg4(AsO4)3", "space_group": "I-42d", "share_of_atoms": 0.337, "formation_energy_eV_per_atom": -2.047, "structure_is_by_analogy": true}, {"formula": "AgO", "space_group": "P2_1/c", "share_of_atoms": 0.182, "formation_energy_eV_per_atom": -0.156, "structure_is_from": "the Materials Project"}, {"formula": "Ag2O", "space_group": "Pn-3m", "share_of_atoms": 0.111, "formation_energy_eV_per_atom": -0.148, "structure_is_from": "the Materials Project"}], "energy_above_that_mixture_meV_per_atom": 88}, "notes_on_the_results": {"notes": ["DFT reaches this structure both by itself and after a learned potential has taken the relaxation's first steps. No distortion of lower symmetry was looked for, except any that an order of spins or orbitals brings, so the crystal may be unstable against one.", "Through its 6 O, Ag shares edges with 3 Ag, 4 Mg and 2 As, and corners with 4 Mg and 2 As. Through its 6 O, Mg shares edges with 4 Ag, 3 Mg and 3 As, and corners with 4 Ag. Through its 6 O, As shares edges with 4 Ag and 6 Mg, and corners with 4 Ag.", "The magnetic order is undecided, since a rougher run with opposed spins, which are slight within the atomic spheres, ended near or below parallel spins and wasn't followed up.", "Its Fermi level lies about 0.5 eV below a gap of about 1.9 eV, with 1 hole between them for every 11 atoms."]}, "run_times": {"relaxation_and_ground_state": ["The learned potential PET-MAD, first guess at the structure, which DFT may not use (11 atoms): 14 s on 4 vCPUs (AMD EPYC).", "r²SCAN single point, 3 runs (11 atoms): from 12 s (60 k-points, spin-polarised) to 14 s (80 k-points, spin-polarised) on 4 vCPUs (AMD EPYC), summing to 39 s.", "r²SCAN single point, 17 runs: from 7 s (11 atoms, 240 k-points, spin-polarised, light settings) to 25 s (11 atoms, 720 k-points, spin-polarised) on 16 vCPUs (AMD EPYC), summing to 3.7 min.", "r²SCAN relaxation, 3 runs (11 atoms): from 14 s (5×5×5 k-mesh, spin-polarised, 6 steps) to 30 s (7×7×7 k-mesh, spin-polarised, 7 steps) on 16 vCPUs (AMD EPYC), summing to 67 s.", "r²SCAN single point with band energies, 3 runs (11 atoms, 720 k-points, spin-polarised): from 13 s (bands at 15 k-points) to 32 s (bands at 483 k-points) on 16 vCPUs (AMD EPYC), summing to 66 s.", "Together these used 98 vCPU-minutes."]}}